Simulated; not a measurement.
{"formula": "MgAs2Te4", "space_group": "R-3m", "property": "lattice thermal conductivity", "of": {"temperature_K": 300}, "method": {"name": "the phonons' Boltzmann equation with three-phonon, four-phonon and isotope scattering, and wave-like tunnelling between branches, on forces from r²SCAN+rVV10", "program": "The DFT code, phono3py 4.13 and FourPhonon 1.3, with our own scripts for the force constants", "known_error": "Our test against measurement left out runs that failed such a check."}, "notes": ["The crystal is taken as perfectly ordered, and any mixing of its elements on one kind of site, as in a solid solution, would usually lower the conductivity, and greatly if their masses differ widely.", "An element's sites are numbered in the order in which the structure lists them.", "Wavevectors q are in the reciprocal axes of the conventional cell.", "The values leave out spin–orbit coupling.", "The remaining notes are on the crystal's structure and ground state.", "Without spin–orbit coupling, a narrow gap in r²SCAN+rVV10 of a compound of Sb, Te, Hg or Tl can be too wide as well as too narrow."], "caution": "Some of these results are doubtful; see the notes after them.", "values": {"conductivity_W_per_m_K": null}, "structure": {"cell": {"a": 4.106, "c": 40.143}, "sites": [["Mg", "3a", 0, 0, 0], ["As", "6c", 0, 0, 0.423], ["Te", "6c", 0, 0, 0.1276], ["Te", "6c", 0, 0, 0.2904]], "relaxed_in": "r²SCAN+rVV10", "starting_structure": "a calculated one from the Alexandria database"}, "ground_state": {"method": "r²SCAN+rVV10", "program": "dft", "energy_above_hull_meV_per_atom": 55, "magnetic_order": "none"}, "notes_on_the_results": {"notes": ["The conductivity isn't settled, since much of the heat would pass by tunnelling between modes, which this method overestimates in a crystal of weakly bound layers, chains or molecules.", "The solution itself came to 1.24 W/(m K), as a mean over directions. That and the figures below may be far off, and count as no values. The force constants were fitted to the forces in 114 randomly displaced supercells, with Born charges found by perturbation theory with r²SCAN.", "By direction, the solution came to 1.58 W/(m K) in the plane of a and b, and 0.54 along c. The lowest isn't settled, since much of it is tunnelling between modes, which this method overestimates across weakly bound layers or chains.", "The heat capacity is 1.44 MJ/(m³ K). In displacements as large as classical thermal motion's, the cubic forces are 23% of the harmonic ones. The strongest bonds set that figure, which says little of a loosely held atom. Over all the modes, most of which carry little heat, the phonons' widths are on average 7.3% of their frequencies. Four-phonon collisions make 13% of the scattering of those that carry the heat.", "Half of the heat is carried by phonons below 40 cm⁻¹, and nine tenths below 91, in a spectrum that reaches 261. Half is carried by free paths of over 8.3 nm, in modes that hold 1.8% of the heat capacity. Half is carried by phonons that are faster than 1.7 km/s, and half by those that live longer than 4.9 ps. These medians follow whichever modes still carry the heat, so more scattering can raise them.", "By frequency, in steps of 20 cm⁻¹ from zero, the shares of the heat are 21, 29, 19, 14, 8, 3 and 2%, with 3% above 140. By branch, counted from the lowest at each wavevector, the first 6 carry 23, 19, 22, 5, 4 and 5%, and the other 15 together 21%.", "These are the 8 modes with the largest shares of the heat on this mesh of 1,521 wavevectors, each with its number of equivalent wavevectors, its frequency, speed and lifetime, and their joint share: branch 3 at q = (0, 1/13, 1/3), ×6, 27 cm⁻¹, 3.5 km/s, 16 ps, 3.2%; branch 3 at q = (1/13, 0, 0), ×6, 27 cm⁻¹, 3.6 km/s, 12 ps, 3.0%; branch 3 at q = (0, 0, 1/3), ×2, 7 cm⁻¹, 2.4 km/s, 220 ps, 2.5%; branch 1 at q = (1/13, 0, 0), ×6, 14 cm⁻¹, 2.1 km/s, 25 ps, 2.2%; branch 2 at q = (1/13, 0, 1/3), ×6, 15 cm⁻¹, 2.0 km/s, 29 ps, 2.0%; branch 3 at q = (0, 1/13, 2/3), ×6, 28 cm⁻¹, 3.0 km/s, 17 ps, 2.0%; branch 1 at q = (1/13, 0, 1/3), ×6, 12 cm⁻¹, 1.9 km/s, 31 ps, 1.9%; branch 3 at q = (1/13, 0, 1/3), ×6, 29 cm⁻¹, 3.1 km/s, 11 ps, 1.8%. The modes nearest Γ also stand for the longer waves that the mesh misses, so their shares, and those of the lowest frequencies, depend on the mesh.", "It would be 16% higher without four-phonon scattering, the same with one isotope of each element, and 1% lower by relaxation times, which treat every collision as resisting the flow. Tunnelling between modes gives 24% of it, or 0.29 W/(m K), which is left out of the shares of the heat above. Our own correction for the longest sound waves, which phono3py's mesh samples poorly, gives 6% of the conductivity. In grains of 100 nm, whose walls scatter every phonon, it is 1.06 W/(m K), or 85% as much. That includes 0.29 W/(m K) of tunnelling, which was calculated again with the walls' scattering added to the modes' widths. Of the heat in those grains, tunnelling aside, half is carried below 48 cm⁻¹ and nine tenths below 98, and the lowest three branches carry 58%. Tunnelling isn't calculated again for the mean values without four-phonon scattering and with one isotope of each element, but is held at 0.29 W/(m K).", "By the fitted force constants, the lowest optical mode at Γ is 37 cm⁻¹, moving the atoms mostly perpendicular to c, with 63% of its kinetic energy on Te (48% on Te1 and 15% on Te2) and 37% on As; and the lowest mode of the waves that double the cell, at q = (0, 0, 3/2), is 16 cm⁻¹, moving the atoms mostly perpendicular to c, with 67% of its kinetic energy on Te (35% on Te1 and 32% on Te2) and 29% on As. Under 40 cm⁻¹ the fit can be off by tens of cm⁻¹, and can hide a weak instability. A mode can be low because its atoms are heavy, so these shares needn't show which atom is held most loosely.", "At 300 K its phonons are strongly damped. Heat then also shifts their frequencies, which is left out, and can change the value by a third or more.", "A separate calculation of its harmonic spectrum, by frozen waves, found no imaginary mode at its own wavevectors."]}, "run_times": {"this_property": ["Drawing of randomly displaced supercells: 1 s on 4 vCPUs (AMD EPYC).", "r²SCAN+rVV10 single point, 118 runs: from 10 s (21 atoms, 18 k-points) to 40 s (35 atoms, 24 k-points) on 16 vCPUs (AMD EPYC), summing to 40 min.", "r²SCAN DFPT permittivity and Born charges with their ground state (7 atoms, 128 k-points, 432-point k-mesh for the density and further k-points of its own for the field's response): 34 s on 16 vCPUs (AMD EPYC).", "phono3py and FourPhonon, phonon Boltzmann transport with three-phonon scattering and randomly sampled four-phonon processes, after a fit of force constants to given forces (7 atoms, 1,521 three-phonon q-points): 3.8 min on 16 vCPUs (AMD EPYC).", "Together these used 12 vCPU-hours."]}}